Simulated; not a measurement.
{"formula": "Yb2CdS4", "space_group": "Fd-3m", "property": "relaxed structure and ground state", "method": {"name": "HSEsol", "program": "dft", "in_general": "The crystal is relaxed with density functional theory in a plane-wave PAW code, using HSEsol, a hybrid of PBEsol with a quarter of exact exchange at short range, with spin. DFT starts from a learned potential's guess (PET-MAD or PET-OMat) where that lies near the starting structure, and from the starting structure too where the guess goes far. A few collinear magnetic orders are tried wherever a moment survives, and the relaxation keeps the starting symmetry unless such an order lowers it. All this is at 0 K, for perfectly ordered crystals, without zero-point energy, spin–orbit coupling, a Hubbard U or long-range dispersion forces. Here r²SCAN relaxes each crystal first and searches its magnetic orders. HSEsol then relaxes it again on a coarser k-mesh, and its energy is corrected to the usual mesh by the change that r²SCAN shows between the two. In HSE06, where we tested it, that leaves an error of about 2 meV per atom in an insulator, and up to 20 in a metal. Where both functionals give a crystal no moments and a gap of over 0.15 eV, and r²SCAN shows that the coarser mesh displaces its structure, that is corrected in the same way.", "caveats": ["HSEsol keeps HSE06's screening length, which HSE06's authors chose partly by its agreement with 13 solids' measured band gaps, and this crystal may have been among them."]}, "notes": ["Yb's 4f electrons are in the valence. Functionals often place such levels poorly, and we haven't tested HSEsol on them."], "caution": "Some of these results are doubtful; see the notes after them.", "structure": {"origin_choice": 2, "cell": {"a": 11.011}, "sites": [["Yb", "16c", 0, 0, 0], ["Cd", "8b", 0.375, 0.375, 0.375], ["S", "32e", 0.2423, 0.2423, 0.2423]], "relaxed_in": "HSEsol", "starting_structure": "a calculated one from the Materials Project", "before_relaxation": {"space_group": "Fd-3m", "origin_choice": 2, "cell": {"a": 11.348}, "sites": [["Yb", "16c", 0, 0, 0], ["Cd", "8b", 0.375, 0.375, 0.375], ["S", "32e", 0.2451, 0.2451, 0.2451]]}}, "values": {"volume_Å3_per_atom": 23.84, "density_g_per_cm3": 5.84, "formation_energy_eV_per_atom": -1.67, "band_gap_eV": 1.98, "least_direct_gap_eV": 1.98, "magnetic_order": "antiferromagnetic", "net_spin_moment_μB_per_formula_unit": 0.0, "largest_atomic_spin_moment_μB": 0.98}, "notes_on_the_results": {"notes": ["Relaxed Yb₂CdS₄: space group Fd-3m, 14 atoms in the primitive cell, 23.84 Å³ per atom, 5.84 g/cm³", "Neighbours: Yb has 6 S at 2.67 Å [YbS₆ octahedron, angles 86 to 94°]. Cd has 4 S at 2.53 Å [CdS₄ tetrahedron]. S has 1 Cd at 2.53 Å and 3 Yb at 2.67 Å. The shortest Yb–Yb distance is 3.89 Å.", "Formation energy: −1.670 eV per atom, from fcc Yb (space group Fm-3m), hcp Cd (space group P6_3/mmc) and orthorhombic S₈ (space group Fddd).", "Magnetism: undecided, since the lowest states are too close to rank with confidence. One has a net moment of 1.0 μB per formula unit, and the results here are for another, which is antiferromagnetic, with no net moment. That doubt is from r²SCAN's search. Spins are opposed in 2/3 of the Yb–Yb pairs at 3.89 Å. The spins form alternating (100) layers, 2.8 Å apart. The moments within atomic spheres, whose radii are about 0.4 of each atom's shortest bond and so grow with it, are Yb ±0.98 μB. r²SCAN searched the magnetic orders from 14 collinear starts, and its best with opposed spins was then relaxed in HSEsol, as were parallel spins. In HSEsol it lies 1206 meV per Yb below them. Only one of the two has a gap, so they may differ in the state of their orbitals and not just in the coupling of their spins. r²SCAN ranked the orders without a gap, which changes the couplings, so an order that wasn't tried in HSEsol may lie lower. Their moments differ in size, with 0.63 μB on an atom of Yb for parallel spins and 0.98 for opposed, so they may differ in their spin state too. So that difference isn't given as the energy between orders. In r²SCAN itself, the best order with opposed spins lies 28 meV per Yb below parallel spins.", "HSEsol began from r²SCAN's result, and ran on a coarser k-mesh. r²SCAN makes this crystal a metal, unlike HSEsol, so it can't correct the energy for that mesh, which may leave it off by a few meV per atom.", "r²SCAN had relaxed the crystal to 24.55 Å³ per atom.", "The first relaxation, in r²SCAN, ended with no gap, so HSEsol was also started from the starting structure. That start ended within 4 meV per atom of the first, which is too near to rank them on these k-meshes. The first one's result is given.", "Band gap (HSEsol): 1.98 eV, direct, at Γ. On this structure r²SCAN has no gap."]}, "run_times": {"this_calculation": ["r²SCAN single point, 32 runs: from 7 s (14 atoms, 5×5×5 k-mesh, light settings) to 8.4 min (14 atoms, 4×4×4 k-mesh, spin-polarised, light settings) on 4 vCPUs, summing to 40 min.", "r²SCAN single point, 20 runs (spin-polarised): from 22 s (14 atoms, 7×7×7 k-mesh) to 10 min (28 atoms, 150 k-points) on 16 vCPUs, summing to 53 min.", "r²SCAN relaxation, 3 runs (14 atoms, 5×5×5 k-mesh, spin-polarised): from 77 s (6 steps) to 2.4 min (4 steps) on 16 vCPUs, summing to 5.2 min.", "HSEsol single point, 3 runs (spin-polarised): from 2.8 min to 13 min (both of those: 14 atoms, 4×4×4 k-mesh) on 32 vCPUs (AMD EPYC), summing to 28 min.", "HSEsol single point, 2 runs (14 atoms, 16 k-points, spin-polarised): 1.8 to 1.9 min each on 16 vCPUs (Intel Xeon).", "HSEsol relaxation, 3 runs (spin-polarised): from 12 min (14 atoms, 4×4×4 k-mesh, 5 steps) to 32 min (28 atoms, 8 k-points, 6 steps) on 32 vCPUs (AMD EPYC), summing to 66 min.", "HSEsol relaxation (14 atoms, 16 k-points, spin-polarised, 6 steps): 4.9 min on 16 vCPUs (Intel Xeon).", "r²SCAN single point with band energies, 2 runs (14 atoms, 7×7×7 k-mesh, bands at 116 k-points, spin-polarised): 3.1 to 6.5 min each on 16 vCPUs (Intel Xeon).", "HSEsol single point with band energies (14 atoms, 75 k-points, bands at 3 k-points, spin-polarised): 18 min on 16 vCPUs (AMD EPYC).", "Together these used 78 vCPU-hours."]}}